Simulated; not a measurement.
{"formula": "C2H5N4O3PZn", "space_group": "P2_1/c", "property": "spin–orbit splittings at the band edges", "method": {"name": "r²SCAN with spin–orbit coupling", "program": "dft", "known_error": "In our tests on 11 semiconductors with no atom heavier than tellurium, r²SCAN's split-off energies were typically 5% under the measured ones (in Carrier and Wei, arXiv:cond-mat/0403409), while its gaps are usually too narrow, and its spin splittings have had only one test against measurement (Sakano et al., arXiv:1205.3005)."}, "notes": ["The bands, and so the gap, were made self-consistent with spin–orbit coupling, with no atom moved.", "The crystal has an inversion, which with time reversal keeps every level twofold, so no band's spins are split.", "Coordinates of k are in the reciprocal axes of the conventional cell.", "The remaining notes are on the crystal's structure and ground state.", "The gap in r²SCAN+rVV10 is typically 20 to 30% too narrow, by our tests."], "structure": {"cell": {"a": 9.785, "b": 7.895, "c": 9.186, "beta": 103.49}, "sites": [["Zn", "4e", 0.1791, 0.098, 0.4633], ["C", "4e", 0.3351, 0.6261, 0.5136], ["C", "4e", 0.4727, 0.2034, 0.4373], ["P", "4e", 0.0187, 0.1771, 0.7092], ["O", "4e", 0.0652, 0.204, 0.8782], ["O", "4e", 0.1269, 0.5964, 0.8341], ["O", "4e", 0.1298, 0.0751, 0.6534], ["N", "4e", 0.2372, 0.5502, 0.5684], ["N", "4e", 0.3498, 0.5858, 0.377], ["N", "4e", 0.3723, 0.1444, 0.4658], ["N", "4e", 0.4194, 0.7393, 0.6023], ["H", "4e", -0.008, 0.6632, 0.3589], ["H", "4e", 0.1677, 0.0295, 0.0022], ["H", "4e", 0.2199, 0.5851, 0.669], ["H", "4e", 0.273, 0.5177, 0.307], ["H", "4e", 0.4054, 0.663, 0.3241]], "relaxed_in": "r²SCAN+rVV10", "starting_structure": "a measured one from the Crystallography Open Database"}, "values": {"r²SCAN_gap_without_the_coupling_eV": 5.13, "r²SCAN_gap_with_the_coupling_eV": 5.13, "valence_top_at": "Γ", "conduction_bottom_at": "near k = (0.25, 0, −0.5)", "valence_spin_splitting_meV": 0, "valence_spin_splitting_coefficient_α_eV_Å": 0, "conduction_spin_splitting_meV": 0, "conduction_spin_splitting_coefficient_α_eV_Å": 0}, "ground_state": {"method": "r²SCAN+rVV10", "program": "dft", "energy_above_hull_meV_per_atom": 119, "magnetic_order": "none"}, "notes_on_the_results": {"notes": ["Without the coupling, neither edge is a threefold level that lies clear of the other bands, so no split-off energy is given."]}, "run_times": {"this_property": ["r²SCAN single point, 2 runs (64 atoms): 5 s (18 k-points) and 20 s (60 k-points) on 16 vCPUs (AMD EPYC).", "r²SCAN single point with band energies, 3 runs (64 atoms, 18 k-points): from 14 s (bands at 16 k-points) to 27 s (bands at 69 k-points) on 16 vCPUs (AMD EPYC), summing to 56 s.", "r²SCAN+SOC single point with band energies (64 atoms, 18 k-points, with a search for the band edges over many further k-points): 36 s on 16 vCPUs (AMD EPYC).", "Together these used 31 vCPU-minutes."]}}